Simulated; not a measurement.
{"step": "W(Cp)* + O* → W(cyclo[CCHCHCHCH])* + OH*", "abbreviations": {"Cp": "cyclopentadienyl, C5H5"}, "face": "W(110)", "about": "Part of a network of reactions for the thermal atomic layer deposition of W on itself. The slab was cut from the crystal at rev-vdW-DF2's lattice (a = 3.172 Å), and is 6.7 Å thick, with its lowest 50% of atoms held. In rev-vdW-DF2's tests of this slab with Cl, CO and an adatom, a finer k-mesh than the energies' moved an energy of adsorption by up to 0.04 eV (2.1%), a wider cell (where the site was the same) by 0.010 eV (0.5%), and more held layers by 0.02 eV (0.8%), where the percentages are of those energies' mean size.", "method": "Plane-wave PAW DFT in our DFT code. rev-vdW-DF2 made the structures and vibrations, from starts that learned potentials proposed, and r²SCAN+rVV10, optB88-vdW and RPBE are single points on those structures. optB88-vdW is close kin to rev-vdW-DF2, so their agreement shows little, and RPBE has no dispersion, so it binds large fragments too weakly. A star marks what is adsorbed. Each fragment is alone in its cell on a clean face, where a film that grows is crowded and rough. Energies are electronic, with no zero-point energy unless they say so. The slab is W64, with its lowest 32 atoms held, in a cell of 1.14 nm² by 25 Å, with a dipole correction. Its k-mesh is 3×3 for structures and 3×3 for energies, which are extrapolated from a Gaussian smearing of 0.2 eV. Each energy had a search for lower electronic states. rev-vdW-DF2's also tested for a magnet, and the other methods have spin only where it found one. Wavenumbers are with the slab held still, so by the reduced mass the stretch of a bond to one of its atoms is too low, by up to about half where that atom is much the lighter. Reactants and products are each at their lowest found, and apart, from runs that aren't among those timed here. Atoms count as bonded within 1.22 times the sum of their covalent radii plus 0.1 Å, and hollows of different stacking aren't told apart.", "search": "The learned potential PET-MAD began 18 scans and 40 guesses with the bonds half made, and refined the lowest, which it also tried at 24 other places. Another learned potential climbed from 32 copies of the lowest tops. DFT tried 4 of the lowest paths, and a lower one may exist. Moves between sites and conformers are taken to be faster than the step. One calculator jumped between all these structures, which is the likely cause of any warning on its trajectory's energy.", "known_errors": ["Against 15 barriers of small molecules on Ru, Rh, Ir and NiAl, derived from measurements (three are those of functionals that match molecular beams, one of them RPBE), the mean absolute error was 0.41 eV (46% of the mean size) in rev-vdW-DF2, 0.50 (55%) in r²SCAN+rVV10, 0.35 (39%) in optB88-vdW and 0.16 (18%) in RPBE. On average rev-vdW-DF2 put the 7 from the gas 0.56 eV (77%) too low, the 5 splittings on the surface 0.29 eV (31%) too low and the 3 recombinations 0.28 eV (22%) too high. In rev-vdW-DF2, 29 differences between them of over 0.2 eV (0.87 on average) were 58% off, and 86% had the right sign. So rev-vdW-DF2 missed our pass mark (0.2 eV and 25%, with differences under 50% off and 85% right in sign). RPBE met it. Trends between faces are barely tested. No measured case had a halogen, a precursor or a large ligand, or was on Mo or a silicide.", "In all 26 whole reactions that were checked against tabulated enthalpies (of metal halides, carbonyls and RuO₄), all four methods put the way from the gaseous precursor to the film too far uphill, by a mean 1.6 to 1.9 eV a molecule (47% to 57% of the mean size). Their spread doesn't show this error, and how it's shared among the steps is unknown.", "A random 162 steps were searched again on PET-MAD alone, about three times as hard and from another seed. In rev-vdW-DF2 its top was over 0.1 eV lower (about 14% of a typical barrier) in 24, and that much higher in 11. Only 10 of the lower ones were converged saddles that lead to the products, and those were at most 0.5 eV lower.", "As a test of the program alone, VASP made r²SCAN+rVV10 single points on the same structures for 1099 steps of smaller fragments without spin. Its barriers differed from our DFT code's by a mean 0.004 eV (0.6% of their mean size), and by at most 0.03."], "outcome": "The top is a saddle that was converged on DFT's forces, with a negative curvature along its mode. DFT relaxations from its two sides gave the structures before and after it. Those could stop at 0.05 eV/Å, so either may be a shelf and no true minimum.", "top_above_the_reactants_eV": {"rev-vdW-DF2": 1.42, "r²SCAN+rVV10": 1.55, "optB88-vdW": 1.53, "RPBE": 1.76, "range": "0.34 eV, 22% of their mean size (0.13 eV without RPBE)"}, "reaction_energy_eV": {"rev-vdW-DF2": 0.89, "r²SCAN+rVV10": 0.92, "optB88-vdW": 1.09, "RPBE": 1.61, "range": "0.72 eV, 64% of their mean size (0.20 eV without RPBE)", "signs": "agree"}, "rates": {"about": "By transition-state theory, at kT/h over the highest in free energy of the top and the two sides, with no tunnelling, diffusion or count of equivalent paths. Where two fragments meet, a constant is per site, and is to be multiplied by both coverages. The adsorbate's atoms vibrate harmonically on a rigid slab, with imaginary modes and those under 50 cm⁻¹ raised to that, which understates the entropy of what is loosely bound.", "°C": [200, 300, 400], "forward": {"rev-vdW-DF2_zero_point_change_to_the_top_eV": -0.19, "rev-vdW-DF2_prefactor_over_the_top_at_300_°C_per_s": "9.3e+11", "log10_rate_constant_per_s": {"rev-vdW-DF2": [-1.2, 1.2, 2.8], "r²SCAN+rVV10": [-2.6, 0.0, 1.8], "optB88-vdW": [-2.4, 0.1, 1.9], "RPBE": [-4.8, -1.9, 0.2], "range": [3.6, 3.1, 2.6], "range_without_RPBE": [1.4, 1.2, 1.0]}}, "backward": {"rev-vdW-DF2_zero_point_change_to_the_top_eV": -0.07, "rev-vdW-DF2_prefactor_over_the_top_at_300_°C_per_s": "7.6e+12", "log10_rate_constant_per_s": {"rev-vdW-DF2": [8.0, 8.9, 9.5], "r²SCAN+rVV10": [7.0, 8.0, 8.8], "optB88-vdW": [8.9, 9.6, 10.1], "RPBE": [12.0, 12.2, 12.3], "range": [5.0, 4.2, 3.5], "range_without_RPBE": [1.9, 1.6, 1.3]}}}, "in_rev-vdW-DF2": {"apart": {"W(Cp)*": "W to 4 W", "O*": "O to 3 W", "W(cyclo[CCHCHCHCH])*": "W to 4 W; C to 1 W (×3); C to 2 W (×2)", "OH*": "O to 3 W"}, "along_the_path": {"before": {"eV_against_the_top_on_the_structures_mesh": -1.48, "parting_C8–H9_Å": 1.09, "forming_H9–O12_Å": 3.98, "bonded": "W to 4 W; O to 3 W"}, "top": {"eV_against_the_top_on_the_structures_mesh": 0.0, "parting_C8–H9_Å": 1.62, "forming_H9–O12_Å": 1.16, "bonded": "W to 4 W; C to 1 W; O to 3 W"}, "after": {"eV_against_the_top_on_the_structures_mesh": -0.33, "parting_C8–H9_Å": 3.12, "forming_H9–O12_Å": 0.97, "bonded": "W to 4 W; C to 1 W; O to 3 W"}}, "at_the_top": {"bonds_to_the_slab_Å": {"W1–W(s)": [2.58, 2.58, 2.71, 2.97], "C8–W(s)": [2.27], "O12–W(s)": [2.17, 2.17, 2.22]}, "own_bonds_Å": {"W1–C2": 2.44, "W1–C4": 2.44, "C2–C4": 1.42, "W1–C6": 2.35, "C4–C6": 1.42, "W1–C8": 2.27, "C6–C8": 1.46, "W1–C10": 2.35, "C2–C10": 1.42, "C8–C10": 1.46, "H9–O12": 1.16}, "bader_charge_e": -1.11, "bader_charges_e": {"W1": 0.42, "C2": -0.13, "C4": -0.13, "C6": -0.14, "C8": -0.51, "C10": -0.14, "O12": -1.19}, "work_function_eV": {"clean": 5.02, "with_it": 4.31}, "d_band_centre_of_the_bonded_atoms_when_clean_eV": 0.0, "largest_move_of_a_slab_atom_Å": 0.17, "wavenumbers_cm-1": "1054i 66 72 116 145 171 185 255 271 324 335 397 437 556 610 779 781 813 819 833 869 976 995 1026 1041 1081 1138 1147 1255 1322 1383 1386 3109 3112 3128 3140", "structure_Å": "W1 0.00 0.00 1.98; C2 -1.10 -0.10 4.15; H3 -0.99 -0.95 4.82; C4 -0.28 1.07 4.15; H5 0.56 1.25 4.82; C6 -0.72 1.92 3.11; H7 -0.31 2.90 2.88; C8 -1.82 1.29 2.39; H9 -3.08 2.18 1.88; C10 -2.06 0.04 3.11; H11 -2.84 -0.68 2.88; O12 -3.94 2.78 1.39; W(s) -0.85 -1.44 0.01; W(s) -1.62 1.15 0.13; W(s) 1.88 -1.33 0.11; W(s) 1.08 1.28 0.01; W(s) -2.59 3.81 0.02; W(s) -5.38 3.81 0.05; W(s) -4.45 1.17 0.02"}}, "doubts": ["Some of these results are doubtful; see the notes after them."], "notes_on_the_results": {"doubts": ["W(cyclo[CCHCHCHCH])* has a ring that lies on the slab, and holds its W by only one carbon, so it's well on the way to splitting."]}, "run_times": ["a search for a fragment's poses with the learned potential PET-MAD (75 atoms): 507 s on 16 vCPUs (Intel Xeon).", "a search for a step's saddles with the learned potential PET-MAD (76 atoms): 907 s on 16 vCPUs (AMD EPYC).", "rev-vdW-DF2 search for a saddle and its ends in our DFT code, with the learned potential PET-MAD choosing the steps, 2 runs (76 atoms): 1,560 to 3,394 s each on 16 vCPUs (Intel Xeon).", "rev-vdW-DF2 relaxation of a slab in our DFT code (64 atoms): 78 s on 16 vCPUs (Intel Xeon).", "rev-vdW-DF2 single point on a slab in our DFT code, with a search for lower electronic states, 3 runs (64 to 76 atoms): 122 to 412 s each on 16 vCPUs (AMD EPYC, Intel Xeon).", "r²SCAN+rVV10 single point on a slab in our DFT code, with a search for lower electronic states, 2 runs (64 to 76 atoms): 151 to 264 s each on 16 vCPUs (AMD EPYC, Intel Xeon).", "optB88-vdW single point on a slab in our DFT code, with a search for lower electronic states, 2 runs (64 to 76 atoms): 45 to 106 s each on 16 vCPUs (AMD EPYC, Intel Xeon).", "RPBE single point on a slab in our DFT code, with a search for lower electronic states, 2 runs (64 to 76 atoms): 29 to 58 s each on 16 vCPUs (AMD EPYC, Intel Xeon).", "searches for saddles and their ends with a learned potential, and not DFT (76 atoms): 5 s on one shared H100.", "rev-vdW-DF2 force constants of an adsorbate by finite differences in our DFT code, 2 runs (76 atoms): 2,124 to 2,168 s each on 16 vCPUs (Intel Xeon)."]}